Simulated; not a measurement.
{"formula": "HgCdTeSe", "space_group": "R3m", "property": "point defect", "of": {"defect": "F on Se's site"}, "method": {"name": "HSE06 supercell at one k-point, with the atoms held where r²SCAN+rVV10 left them after a search in PBEsol, and corrected for its size", "program": "VASP 6.6.1, with our DFT code for the band gap and the permittivities, and pydefect 0.10.1 for the correction", "known_error": "Twenty donors' levels were 0.13 eV from measured ones on average, but the eight deeper than 0.1 eV were 0.3 off and the worst 1.2; those tests had no host whose gap r²SCAN closes."}, "notes": ["Charges from +1 to −1 were calculated, in a supercell of 48 atoms whose images lie 11.8 Å apart. There, at one mean-value k-point, away from Γ, VASP relaxed twelve defect structures with PBEsol, and then, with r²SCAN+rVV10, the best at each charge that the defect held. A relaxation stops, often at its first step in the second functional, once it is predicted to gain under 4 meV more in the first or 8 meV in the second, and that gain is counted. One that runs out of steps may have up to 50 meV left. The size correction (after Kumagai and Oba) uses a static permittivity of 13.4 to 15.1 by axis, from our DFT code's perturbation theory with r²SCAN. That functional gives this crystal next to no gap, so the permittivity is a rough one, from a coarse k-mesh that avoids the points of high symmetry.", "A shallow level's depth isn't the hybrid's own, since the model takes its mass and permittivity from the study in r²SCAN."], "caution": "Some of these results are doubtful; see the notes after them.", "values": {"host_band_gap_eV": 0.4, "stable_charges": [1, 0], "transition_levels": [{"charges": "+1/0", "above_valence_band_eV": 0.4, "below_conduction_band_eV": 0.0, "kind": "shallow donor"}]}, "structure": {"cell": {"a": 4.474, "c": 21.856}, "sites": [["Hg", "3a", 0, 0, 0], ["Cd", "3a", 0, 0, 0.4892], ["Te", "3a", 0, 0, 0.6189], ["Se", "3a", 0, 0, 0.122]], "relaxed_in": "r²SCAN+rVV10", "starting_structure": "a calculated one from the Alexandria database"}, "ground_state": {"method": "r²SCAN+rVV10", "program": "our DFT code", "energy_above_hull_meV_per_atom": 41, "magnetic_order": "none"}, "notes_on_the_results": {"notes": ["VASP then ran HSE06 on two of the defect's structures and on the perfect cell, with the atoms held. Those are the states that were stable in r²SCAN or might become so, and the hybrid hasn't tested any other charge. The valence-band top is the perfect cell's highest level, moved by r²SCAN's step from its k-point to the true top, and the gap of 0.4 eV is HSE06's by our DFT code. Spin–orbit coupling is left out, and may narrow that gap by up to a few tenths of an eV.", "As the Fermi level rises through the gap, the defect's charge goes from +1 to 0. (+1/0) is shallow: no deeper state of its electron was found, and a hydrogen-like model with a calculated band mass of 0.064 free-electron masses binds it by under 0.01 eV. No negative state was found to be stable in the gap (though the crossing (+1/−1) lies only 0.20 eV inside the conduction band).", "Counting from the valence-band top, the study from r²SCAN+rVV10's energies, in the same gap, has (+1/−1) at 0.28 eV.", "At a charge of +1, it has 2 Cd at 2.22 Å, where Se had 1 Hg at 2.67 Å and 3 Cd at 2.69 Å (of which 1 Hg is now 3.73 Å away and 1 Cd is now 4.17 Å away), and lies 0.8 Å off the site, and one Cd atom has moved 0.7 Å away from the defect's site.", "With so narrow a gap in r²SCAN the bands are far from parabolic, so the band mass is rough, and so is a shallow level's depth. Only the nearest neighbours are listed, so longer bonds may be left out.", "In r²SCAN+rVV10 the crystal's bands meet or nearly do, so its step to the valence-band top is rough.", "The remaining notes are on the crystal's structure and ground state.", "The ground state's bands, in r²SCAN+rVV10, touch or overlap only slightly, and that functional can close a real gap."]}, "run_times": {"this_property": ["Our DFT code, r²SCAN single point, 2 runs (4 atoms): 7 s (108 k-points) and 29 s (1,728 k-points) on 4 vCPUs (AMD EPYC).", "Our DFT code, r²SCAN single point with band energies, 2 runs (4 atoms, 392 k-points): 11 s (bands at 3 k-points) and 26 s (bands at 180 k-points) on 4 vCPUs (AMD EPYC).", "Our DFT code, r²SCAN single point with band energies (4 atoms, 392 k-points, bands at 663 k-points): 16 s on 16 vCPUs (AMD EPYC).", "Our DFT code, HSE06 single point (4 atoms, 108 k-points): 21 s on 16 vCPUs (AMD EPYC).", "Our DFT code, HSE06 single point with band energies (4 atoms, 108 k-points, bands at 3 k-points): 17 s on 16 vCPUs (Intel Xeon 6975P-C).", "Our DFT code, r²SCAN single point with band energies (4 atoms, 196 k-points, bands at 4 k-points): 5 s on 4 vCPUs (Intel Xeon 6975P-C).", "Our DFT code, r²SCAN DFPT permittivity and Born charges with their ground state (4 atoms, 64 k-points): 6.3 min on 4 vCPUs (Intel Xeon Platinum 8124M).", "Our DFT code, r²SCAN DFPT Γ-point phonons with their ground state (4 atoms, 64 k-points): 31 s on one H100 GPU.", "pydefect, finite-size charge corrections, 13 runs: 2 to 3 s each on 4 vCPUs (AMD EPYC), summing to 31 s.", "Its runs, timed or not, include those on the perfect crystal, and the semilocal search for the defect's structures."]}}